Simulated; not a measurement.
{"formula": "K3U3GeS8", "space_group": "R-3m", "property": "Bader charges", "method": {"name": "r²SCAN+rVV10, with Bader's analysis of the density", "program": "our DFT code", "known_error": "In our tests on over 100 crystals, our DFT code's and VASP's mean charges of an element differed by 0.01 e in the median, and by about 0.3 e at most, in perchlorates, where our DFT code's match a calculation with all the electrons."}, "notes": ["Sites are numbered by element in the order of the structure's list, and are given only where an element's atoms differ by 0.05 e or more.", "A Bader charge is not an oxidation state: in a salt it's usually smaller, and in an alloy it also counts how the atoms share the space.", "Our own script averages the atoms' charges, and gives any maximum of the density on a bond between two like atoms of a non-metal or metalloid to those atoms.", "Electrons between the atoms, as in an electride, count as an atom's unless the density has a maximum there.", "The values leave out spin–orbit coupling.", "The remaining notes are on the crystal's structure and ground state.", "A partly filled 5f shell has several states in r²SCAN, and a calculation can end in one that is up to 0.1 eV per atom above the lowest, with another gap and another ranking of the magnetic orders.", "The ground state's moments on uranium are the spins alone, without the orbital moments that spin–orbit coupling brings. The real moments on uranium, and their order, may be quite different, or they may vanish.", "r²SCAN puts the filled 5f levels of uranium too high and the empty ones too low, which can close a gap, and then makes its magnetic order unreliable.", "r²SCAN+rVV10 can give a metal moments that are too large, or that the real one lacks, and can choose the wrong order."], "caution": "The crystal's structure or ground state is in some doubt; see the notes after the results.", "values": {"mean_charges_e": {"K": 0.82, "U": 2.04, "Ge": 0.91, "S": -1.18}, "charges_of_unlike_sites_e": {"S1": -1.27, "S2": -1.15}, "mean_basin_volumes_Å3": {"K": 21.5, "U": 20.4, "Ge": 17.4, "S": 32.6}}, "structure": {"cell": {"a": 8.087, "c": 21.753}, "sites": [["K", "9d", 0.5, 0, 0.5], ["U", "9e", 0.5, 0, 0], ["Ge", "3a", 0, 0, 0], ["S", "6c", 0, 0, 0.2646], ["S", "18h", 0.1657, 0.8343, 0.6014]], "relaxed_in": "r²SCAN+rVV10", "starting_structure": "a calculated one from the Alexandria database"}, "ground_state": {"method": "r²SCAN+rVV10", "program": "our DFT code", "energy_above_hull_meV_per_atom": 57, "magnetic_order": "ferromagnetic", "kind_of_order_is_decided_in_this_method": false}, "notes_on_the_results": {"notes": ["The remaining notes are on the crystal's structure and ground state.", "The magnetic order is undecided, since the lowest states are too close to rank with confidence."]}, "run_times": {"this_property": ["Our DFT code, r²SCAN+rVV10 single point with Bader charges (15 atoms, 6×6×6 k-mesh, spin-polarised): 1.7 min on 16 vCPUs (Intel Xeon)."]}}